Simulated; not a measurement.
{"material": "amorphous SiO₂/largely crystalline HfO₂ with an oxide layer of Ho, at 3.6×10¹⁴ cations/cm²", "family": "thinner and thicker dipole layers between amorphous silica and largely crystalline hafnia", "design": {"dopant": "Ho", "codopant": null, "share": 50, "cations": 4}, "added_cations_1e14_per_cm2": {"Ho": 3.63}, "method": "Learned potentials made this structure. NEP89 quenched the two films, and PET-MAD relaxed them, and then, with every mass set to 25 u, melted the middle of the stack at 5000 K, held it at 3200 K for 4.5 ps, cooled it to 1400 K in 9 ps and then to 100 K, and relaxed it. r²SCAN in our DFT code at 500 eV (PAW, Γ point, dipole correction) then relaxed it for up to 12 steps, towards 0.12 eV/Å. Atoms tagged 0 stayed where the potentials put them, and those tagged 2 moved as one body. The undoped stacks' and crystalline oxides' values were calculated beforehand in our DFT code, with the same PAW files. A threshold shift is the vacuum step of a blank, which is the same stack with a layer of HfO₂, less this stack's. The learned potential is poor for open 4f shells, so it melted Y in place of Ho, and only the DFT relaxation tells the two apart. There Ho is trivalent, with its 4f electrons held in the core, so their levels are left out of the gap. The blank's layer has as many cations as this one. What HSE06 adds to the blank is taken from a blank with eight. No cell was tested for whether bonds still join the silica to the hafnia.", "check_against_measurements": "At this dose the method failed its check. With La, Al and Y, mean shifts from the blank were 0.165 V off, where predicting no shift gives 0.166, though the three came out in the measured order. From the stack with no layer, which wasn't the check's zero, they were 0.05 V off. The measured values were interpolated or scaled from other doses, and the other elements and quantities are unchecked at this one. No measured shift was compared for Ho.", "limits": "There is no silicon channel, gate metal or fixed charge, and the layer was put at the interface by hand. The potentials have no explicit long-range electrostatics. PET-MAD's energies favour large dipoles more than r²SCAN's do, so it probably exaggerates differences between layers. The slab's free faces can set its gap. The melt's height is fixed by an assumed volume for each oxide, which the added thickness mostly repeats.", "note": "This is one small glass. Its step scatters from glass to glass by 0.6 to 1.2 V, depending on the layer, so only the mean of many is a prediction. A state's shares are as our DFT code divides it among the atoms, and another division would give other shares.", "caution": "Some of these results are doubtful; see the notes after them.", "zero_of_the_shifts": "The blank only adds HfO₂ to HfO₂, which should shift nothing, yet its vacuum step lies 0.21 ± 0.05 V from that of the stack with no layer, for an unknown cause. So the zero of these shifts is unsure by about that much, and those from the blank were mostly more negative than the measured ones. This layer's mean shift is negative from the blank and positive from the stack with no layer, so the calculation doesn't show which way it moves a threshold.", "threshold_shift_of_all_cells_V": {"mean": -0.063, "standard_error": 0.062, "cells": 128, "mean_from_the_stack_with_no_layer": 0.15}, "r2SCAN": {"vacuum_step_hafnia_less_silica_eV": -0.912, "slab_gap_eV": 4.442, "highest_filled_state_shares": {"O": 0.95, "Si": 0.0, "Hf": 0.04, "Ho": 0.0}, "lowest_empty_state_shares": {"O": 0.39, "Si": 0.0, "Hf": 0.6, "Ho": 0.0}, "threshold_shift_V": -0.963, "largest_force_left_eV_per_angstrom": 0.117, "dopants": {"Ho": {"effective_coordination_number": 4.47, "oxygen_bond_angstrom": 2.21, "share_of_its_oxygens_on_Si": 0.56, "share_of_its_oxygens_on_Hf": 0.5}}, "Si_O_Si_bridges": 42, "oxygens_on_one_Si": 12, "O_O_bonds": 0}, "structure_from_the_learned_potentials": {"cell_angstrom": [10.5, 10.5, 28.0], "elements": "O Si Si Si O O O Si O O O Si Si O Si O Si Si Si O Si O O Si O O O Si Si O O O O O Si O O Si O O Si O O O O Si O O Si O O O O Si O Si O O O Si Si O O Si O O O O O O O O Hf O O Hf O O O O Hf O O Hf Hf O Hf O O O Hf O Hf O O O O O Hf O Hf O O O Hf O O Hf O O Hf Hf O O Hf O O O O Hf Hf O O O O Hf O Hf O O Hf O O O Hf O O O Hf O Hf O O Hf Ho O O O Ho O Ho O Ho O", "tags": "1110001111100100011011100101100111000101100000110010101100000111001000012121221112122112221111122121211122121111212222112211112222121122222211211111111111", "positions_angstrom": [[3.694, 8.313, 13.991], [4.008, 4.351, 11.66], [6.413, 7.368, 9.247], [1.159, 3.825, 6.076], [6.919, 7.622, 6.091], [6.469, 1.469, 6.313], [9.882, 4.275, 10.059], [8.659, 3.61, 10.941], [9.359, 2.563, 12.008], [7.744, 0.594, 11.421], [1.217, 8.093, 15.188], [8.874, 3.632, 6.401], [10.361, 4.846, 8.576], [8.225, 1.875, 14.661], [3.841, 4.795, 5.879], [1.033, 4.197, 7.662], [7.846, 0.888, 6.99], [7.124, 1.172, 9.972], [4.64, 9.811, 10.062], [4.77, 3.497, 5.48], [6.767, 5.884, 11.788], [9.919, 0.929, 10.116], [2.566, 4.899, 12.157], [8.081, 8.376, 6.975], [1.217, 0.791, 8.312], [7.801, 4.582, 11.917], [1.856, 8.238, 7.493], [8.582, 0.434, 15.478], [0.538, 10.445, 9.492], [8.982, 2.022, 6.694], [10.392, 9.069, 8.945], [7.08, 6.337, 10.255], [0.792, 8.0, 12.414], [5.198, 5.471, 11.801], [2.26, 1.358, 7.21], [3.602, 4.779, 7.478], [3.718, 9.927, 8.703], [9.347, 0.976, 11.63], [2.317, 4.683, 5.287], [4.493, 3.234, 12.807], [3.713, 9.705, 13.103], [7.567, 8.204, 8.534], [1.594, 2.268, 6.061], [10.159, 4.002, 5.449], [4.715, 6.122, 5.558], [6.066, 3.047, 6.363], [2.163, 10.212, 13.23], [5.571, 0.691, 10.09], [0.318, 7.854, 7.969], [0.245, 6.421, 8.742], [10.138, 10.476, 12.593], [8.157, 9.908, 6.434], [3.928, 9.586, 11.482], [4.162, 3.597, 8.421], [7.517, 2.76, 10.106], [1.004, 9.58, 12.274], [7.372, 3.883, 5.839], [3.384, 2.216, 8.022], [7.768, 0.681, 8.576], [3.17, 9.232, 7.326], [5.41, 7.195, 6.568], [4.032, 3.871, 10.04], [7.146, 6.976, 12.864], [2.808, 7.641, 15.186], [5.585, 6.609, 8.083], [2.811, 0.039, 6.433], [5.51, 8.466, 9.971], [9.612, 7.793, 6.848], [8.996, 4.578, 7.724], [4.389, 8.449, 6.636], [5.712, 3.369, 7.935], [1.441, 10.014, 10.747], [4.33, 0.074, 22.284], [9.696, 5.34, 14.283], [5.802, 0.076, 20.899], [3.344, 0.12, 18.591], [3.037, 8.832, 22.657], [8.322, 7.074, 20.705], [8.291, 9.525, 14.795], [7.058, 9.024, 18.975], [0.735, 1.896, 17.229], [8.325, 3.575, 20.706], [6.427, 7.44, 16.264], [4.33, 3.575, 22.287], [6.914, 5.328, 21.191], [7.567, 0.556, 16.822], [8.602, 3.989, 15.289], [5.797, 7.076, 20.897], [0.231, 1.825, 22.707], [0.23, 8.826, 22.71], [5.897, 1.913, 17.278], [7.26, 5.215, 19.018], [8.68, 3.508, 18.629], [4.966, 10.494, 17.231], [2.37, 5.3, 19.036], [3.076, 0.076, 20.699], [5.478, 8.824, 22.712], [0.835, 7.071, 17.759], [9.582, 3.575, 22.288], [9.996, 4.947, 19.039], [1.663, 5.33, 21.185], [1.892, 1.938, 18.994], [8.582, 6.093, 16.857], [2.314, 3.157, 16.657], [1.667, 1.827, 21.184], [0.546, 7.078, 20.894], [4.892, 6.625, 18.108], [6.917, 1.825, 21.192], [4.227, 8.853, 19.09], [9.77, 1.665, 18.684], [5.607, 8.614, 17.659], [9.484, 6.708, 18.508], [5.802, 3.576, 20.9], [4.44, 1.927, 18.708], [1.666, 8.828, 21.183], [0.551, 0.077, 20.894], [0.228, 5.327, 22.71], [5.475, 5.326, 22.713], [7.361, 3.476, 17.061], [3.197, 3.553, 18.505], [9.58, 7.076, 22.287], [8.328, 0.069, 20.707], [9.9, 3.354, 16.718], [9.575, 8.958, 18.039], [10.105, 0.431, 16.165], [8.46, 0.067, 18.631], [3.074, 3.578, 20.703], [9.585, 0.073, 22.286], [8.288, 5.328, 22.661], [8.291, 1.828, 22.662], [0.836, 9.001, 17.01], [3.034, 5.331, 22.656], [4.865, 0.151, 13.631], [7.176, 1.794, 19.06], [6.915, 8.826, 21.19], [3.07, 7.085, 20.701], [0.549, 3.578, 20.895], [3.038, 1.828, 22.656], [4.327, 7.077, 22.285], [5.478, 1.825, 22.713], [2.949, 7.192, 18.583], [1.978, 0.207, 17.053], [8.288, 8.825, 22.663], [6.408, 5.512, 17.181], [1.096, 6.086, 13.296], [6.866, 5.006, 15.13], [1.796, 9.006, 18.981], [4.764, 4.112, 17.227], [8.001, 7.274, 14.751], [3.248, 8.122, 16.684], [3.864, 3.937, 15.142], [2.815, 6.018, 14.905], [6.064, 1.783, 13.449], [5.312, 2.313, 15.382]]}, "structure_after_r2SCAN": {"cell_angstrom": [10.5, 10.5, 28.0], "elements": "O Si Si Si O O O Si O O O Si Si O Si O Si Si Si O Si O O Si O O O Si Si O O O O O Si O O Si O O Si O O O O Si O O Si O O O O Si O Si O O O Si Si O O Si O O O O O O O O Hf O O Hf O O O O Hf O O Hf Hf O Hf O O O Hf O Hf O O O O O Hf O Hf O O O Hf O O Hf O O Hf Hf O O Hf O O O O Hf Hf O O O O Hf O Hf O O Hf O O O Hf O O O Hf O Hf O O Hf Ho O O O Ho O Ho O Ho O", "tags": "1110001111100100011011100101100111000101100000110010101100000111001000012121221112122112221111122121211122121111212222112211112222121122222211211111111111", "positions_angstrom": [[3.887, 8.166, 13.6], [4.141, 4.286, 11.627], [6.422, 7.353, 9.241], [1.159, 3.825, 6.076], [6.919, 7.622, 6.091], [6.469, 1.469, 6.313], [9.939, 4.273, 10.045], [8.72, 3.637, 10.922], [9.462, 2.61, 11.968], [7.795, 0.641, 11.433], [1.579, 7.908, 14.904], [8.874, 3.632, 6.401], [10.361, 4.846, 8.576], [8.522, 1.722, 14.26], [3.841, 4.795, 5.879], [1.033, 4.197, 7.662], [7.846, 0.888, 6.99], [7.177, 1.201, 9.966], [4.695, 9.836, 10.006], [4.77, 3.497, 5.48], [6.849, 5.891, 11.751], [9.922, 0.924, 10.106], [2.735, 4.798, 12.221], [8.081, 8.376, 6.975], [1.217, 0.791, 8.312], [7.882, 4.592, 11.915], [1.856, 8.238, 7.493], [8.97, 0.367, 15.135], [0.545, 10.441, 9.487], [8.982, 2.022, 6.694], [10.392, 9.069, 8.945], [7.065, 6.243, 10.174], [0.761, 7.998, 12.314], [5.297, 5.425, 11.866], [2.26, 1.358, 7.21], [3.602, 4.779, 7.478], [3.718, 9.927, 8.703], [9.414, 1.014, 11.638], [2.317, 4.683, 5.287], [4.69, 3.076, 12.617], [3.787, 9.683, 12.999], [7.567, 8.204, 8.534], [1.594, 2.268, 6.061], [10.159, 4.002, 5.449], [4.715, 6.122, 5.558], [6.066, 3.047, 6.363], [2.229, 10.134, 13.214], [5.631, 0.712, 10.075], [0.318, 7.854, 7.969], [0.245, 6.421, 8.742], [10.244, 10.54, 12.58], [8.157, 9.908, 6.434], [3.943, 9.72, 11.392], [4.162, 3.597, 8.421], [7.572, 2.783, 10.1], [1.049, 9.564, 12.238], [7.372, 3.883, 5.839], [3.384, 2.216, 8.022], [7.768, 0.681, 8.576], [3.17, 9.232, 7.326], [5.41, 7.195, 6.568], [4.082, 3.892, 10.013], [7.284, 7.084, 12.671], [3.196, 7.548, 14.933], [5.585, 6.609, 8.083], [2.811, 0.039, 6.433], [5.538, 8.468, 9.976], [9.612, 7.793, 6.848], [8.996, 4.578, 7.724], [4.389, 8.449, 6.636], [5.712, 3.369, 7.935], [1.475, 10.029, 10.721], [4.841, 0.15, 21.887], [9.992, 5.332, 13.98], [6.314, 0.151, 20.502], [3.804, 0.185, 18.188], [3.549, 8.908, 22.259], [8.834, 7.15, 20.308], [8.687, 9.419, 14.553], [7.56, 9.084, 18.58], [1.171, 1.937, 16.8], [8.837, 3.65, 20.309], [6.734, 7.491, 15.828], [4.842, 3.651, 21.89], [7.426, 5.404, 20.793], [7.989, 0.558, 16.485], [8.909, 3.832, 14.805], [6.309, 7.152, 20.5], [0.742, 1.9, 22.31], [0.742, 8.902, 22.312], [6.354, 1.985, 16.953], [7.703, 5.229, 18.647], [9.154, 3.6, 18.226], [5.415, 10.586, 16.844], [2.853, 5.362, 18.653], [3.588, 0.152, 20.301], [5.989, 8.9, 22.315], [1.316, 7.148, 17.465], [10.093, 3.65, 21.89], [10.466, 5.017, 18.59], [2.175, 5.405, 20.788], [2.346, 2.003, 18.589], [8.928, 6.431, 16.625], [2.758, 3.181, 16.271], [2.179, 1.903, 20.786], [1.058, 7.154, 20.497], [5.351, 6.707, 17.738], [7.429, 1.901, 20.795], [4.725, 8.935, 18.688], [10.241, 1.762, 18.267], [6.097, 8.716, 17.263], [9.95, 6.835, 18.225], [6.313, 3.652, 20.503], [4.897, 1.993, 18.359], [2.178, 8.903, 20.785], [1.062, 0.153, 20.496], [0.74, 5.402, 22.312], [5.987, 5.402, 22.316], [7.836, 3.535, 16.652], [3.647, 3.608, 18.127], [10.091, 7.152, 21.889], [8.84, 0.145, 20.309], [10.314, 3.352, 16.184], [10.111, 9.063, 17.772], [10.506, 0.439, 15.779], [8.958, 0.149, 18.253], [3.586, 3.653, 20.305], [10.096, 0.149, 21.889], [8.8, 5.404, 22.263], [8.802, 1.903, 22.264], [1.299, 9.034, 16.666], [3.546, 5.407, 22.259], [4.905, 0.094, 13.642], [7.658, 1.876, 18.674], [7.427, 8.902, 20.793], [3.582, 7.161, 20.303], [1.061, 3.654, 20.497], [3.55, 1.904, 22.258], [4.838, 7.153, 21.888], [5.99, 1.901, 22.315], [3.437, 7.254, 18.217], [2.409, 0.262, 16.651], [8.8, 8.901, 22.266], [6.847, 5.602, 16.821], [1.343, 6.156, 13.263], [7.338, 5.084, 14.811], [2.298, 9.095, 18.604], [5.214, 4.161, 16.869], [8.392, 7.234, 14.455], [3.644, 8.234, 16.328], [4.232, 3.931, 14.822], [3.255, 5.94, 14.787], [6.206, 1.583, 13.188], [5.792, 2.378, 15.06]]}, "notes_on_the_results": {"known_limit": "Where our DFT code holds a lanthanide's 4f shell in the core, it uses pslibrary's PAW files with an added f projector. That projector was set by agreement with VASP, so a repeat in VASP isn't wholly independent. "}, "run_times": ["melt and quench of 2 cells with the learned potential PET-MAD, 64 runs (154 atoms): 1,901 to 5,498 s each on 4 vCPUs (AMD EPYC, Intel Xeon).", "r²SCAN relaxation in our DFT code, 128 runs (154 atoms): 103 to 530 s each on 16 vCPUs (AMD EPYC, Intel Xeon).", "HSE06 single point in our DFT code, 4 runs (154 atoms): 610 to 1,066 s each on 16 vCPUs (AMD EPYC, Intel Xeon)."]}